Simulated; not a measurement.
{"formula": "Y2TeSe2", "space_group": "Immm", "property": "phonon spectrum", "method": {"name": "harmonic phonons by finite displacements in r²SCAN+rVV10", "program": "The DFT code for the forces and phonopy 4.13 for the interpolation, with our own scripts for the force constants and sums", "known_error": "In our tests of r²SCAN on insulators without moments, the highest optical frequency at Γ, without any longitudinal shift, was typically 1.3% from the measured one (91 crystals) and the entropy at 298 K 1.2% (62), with nine in ten within about 6 and 4%, but one soft polar mode was 30% too low."}, "notes": ["The force constants are from frozen waves at 5 distinct wavevectors, on a superlattice that is at least 8 Å across.", "The LO–TO splitting is from Born charges and ε∞ found by perturbation theory with r²SCAN.", "The optical frequencies at Γ are without the shift of the longitudinal modes.", "On a superlattice under 10 Å across the displacements may be off by 5% or more, since it has few of the long waves on which they rest.", "The sums over the modes are given whether or not the crystal survives to each temperature, and leave out anharmonicity and thermal expansion.", "An instability between the calculated wavevectors could be missed, as could a weak one to a uniform strain.", "The Debye temperature is that of a Debye spectrum with the same mean frequency, and can lie far from the usual one, which rests on the sound waves.", "The dispersion's lines are in the reciprocal axes of the conventional cell, and run from Γ up to the wave that doubles the primitive cell. A point with * is interpolated, which is least sure for the lowest branches, and can make a real mode imaginary. At ζ = 0 the longitudinal modes have their shift for that direction. On a superlattice under 10 Å across, a low mode with * can be off by half or more, as one was in our test of HfVGe.", "Wavevectors q are in the reciprocal axes of the conventional cell.", "The values leave out spin–orbit coupling.", "The remaining notes are on the crystal's structure and ground state.", "The gap in r²SCAN+rVV10 is typically 20 to 30% too narrow, by our tests.", "With spin–orbit coupling a gap in r²SCAN+rVV10 is usually too narrow, so it needn't be nearer the real one than the gap without."], "structure": {"cell": {"a": 4.225, "b": 5.631, "c": 13.301}, "sites": [["Y", "4i", 0, 0, 0.1658], ["Te", "2b", 0, 0.5, 0.5], ["Se", "4j", 0.5, 0, 0.3096]], "relaxed_in": "r²SCAN+rVV10", "starting_structure": "a calculated one, made by putting other elements into a structure from the Materials Project or the Crystallography Open Database and relaxing it with the learned potential PET-OMat"}, "values": {"has_imaginary_modes": false, "highest_frequency_cm-1": 261, "optical_frequencies_at_gamma_cm-1": [40, 95, 97, 111, 120, 150, 154, 155, 168, 185, 192, 203], "highest_longitudinal_frequency_at_gamma_cm-1": 261, "frequencies_at_zone_boundary_cm-1": {"q = (0, 1/2, 1/2)": [23, 50, 51, 83, 98, 121, 136, 144, 146, 154, 158, 181, 207, 210, 211], "q = (1/2, 1/2, 0)": [25, 76, 89, 96, 111, 122, 135, 147, 148, 150, 159, 192, 193, 193, 210], "q = (0, 0, 1)": [28, 35, 63, 63, 68, 88, 96, 124, 138, 152, 158, 185, 203, 207, 214], "q = (1/2, 0, 1/2)": [29, 64, 75, 78, 92, 98, 116, 122, 147, 159, 160, 182, 193, 193, 195]}, "dispersion_cm-1": {"(ζ, 0, 0)": {"ζ = 0": [0, 0, 0, 40, 95, 97, 111, 120, 150, 155, 168, 185, 192, 203, 226], "ζ = 1/4*": [31, 51, 51, 83, 91, 102, 102, 121, 132, 158, 172, 178, 187, 200, 219], "ζ = 1/2*": [29, 68, 76, 77, 80, 107, 116, 122, 145, 158, 162, 179, 193, 193, 197], "ζ = 3/4*": [32, 51, 63, 67, 90, 92, 120, 139, 140, 171, 172, 177, 183, 187, 200], "ζ = 1": [28, 35, 63, 63, 68, 88, 96, 124, 138, 152, 158, 185, 203, 207, 214]}, "(0, ζ, 0)": {"ζ = 0": [0, 0, 0, 44, 95, 97, 111, 120, 150, 154, 155, 168, 192, 203, 261], "ζ = 1/4*": [15, 30, 33, 86, 92, 108, 120, 133, 148, 155, 155, 172, 197, 199, 249], "ζ = 1/2*": [29, 40, 51, 83, 101, 121, 138, 141, 149, 154, 157, 183, 207, 207, 212], "ζ = 3/4*": [32, 59, 60, 70, 90, 94, 123, 134, 137, 153, 158, 182, 186, 219, 219], "ζ = 1": [28, 35, 63, 63, 68, 88, 96, 124, 138, 152, 158, 185, 203, 207, 214]}, "(0, 0, ζ)": {"ζ = 0": [0, 0, 0, 40, 95, 97, 111, 120, 150, 154, 155, 185, 192, 203, 223], "ζ = 1/4*": [8, 17, 25, 40, 92, 97, 108, 121, 147, 153, 156, 185, 195, 203, 222], "ζ = 1/2*": [17, 33, 39, 47, 85, 96, 100, 122, 142, 152, 157, 185, 201, 203, 220], "ζ = 3/4*": [24, 36, 48, 63, 75, 92, 96, 124, 139, 152, 158, 185, 203, 205, 216], "ζ = 1": [28, 35, 63, 63, 68, 88, 96, 124, 138, 152, 158, 185, 203, 207, 214]}}, "density_of_states": {"bin_width_cm-1": 20, "percent_of_modes": [0, 8, 4, 8, 11, 8, 15, 11, 12, 12, 8, 2, 0]}, "mean_frequency_cm-1": 130, "mean_frequency_by_element_cm-1": {"Y": 140, "Te": 90, "Se": 139}, "debye_temperature_of_the_mean_frequency_K": 249, "widest_gap_cm-1": 0, "zero_point_energy_meV_per_atom": 24.1, "vibrational_free_energy_meV_per_atom": {"50 K": 23, "100 K": 17, "200 K": -8, "298 K": -44, "600 K": -200, "1000 K": -465}, "vibrational_entropy_J_per_K_mol_atoms": {"50 K": 6.2, "100 K": 16.2, "200 K": 30.8, "298 K": 40.2, "600 K": 57.3, "1000 K": 69.9}, "isochoric_heat_capacity_J_per_K_mol_atoms": {"50 K": 10.0, "100 K": 18.4, "200 K": 23.0, "298 K": 24.0, "600 K": 24.7, "1000 K": 24.9}, "isochoric_specific_heat_at_298_K_J_per_g_K": 0.259, "mean_on_site_force_constant_N_per_m": {"Y": 117, "Te": 82, "Se": 101}, "rms_displacement_along_one_axis_at_298_K_Å": {"Y": 0.096, "Te": 0.165, "Se": 0.097}, "rms_displacement_along_one_axis_at_0_K_Å": {"Y": 0.041, "Te": 0.049, "Se": 0.043}, "rms_displacement_by_axis_at_298_K_Å": {"Y": {"a": 0.088, "b": 0.091, "c": 0.107}, "Te": {"a": 0.085, "b": 0.256, "c": 0.094}, "Se": {"a": 0.096, "b": 0.081, "c": 0.113}}}, "ground_state": {"method": "r²SCAN+rVV10", "program": "dft", "energy_above_hull_meV_per_atom": 14, "magnetic_order": "none"}, "notes_on_the_results": {"notes": ["The zone's boundary is listed only where a wave doubles the cell. The softest mode there has 82% of its kinetic energy on Te and 10% on Se. Te moves furthest.", "The spectrum has no gap wider than 6 cm⁻¹."]}, "run_times": {"this_property": ["r²SCAN+rVV10 single point, 7 runs (5 atoms, 192 k-points): 18 to 33 s each on 4 vCPUs (AMD EPYC), summing to 2.8 min.", "r²SCAN+rVV10 single point, 20 runs (10 atoms, 96 k-points): 9 to 17 s each on 16 vCPUs, summing to 4.2 min.", "r²SCAN DFPT permittivity and Born charges with their ground state (5 atoms, 96 k-points, further k-points of its own for the field's response): 31 s on 4 vCPUs (Intel Xeon 6975P-C).", "phonopy, phonon spectrum and thermal properties from given force constants (5 atoms): 2 s on 4 vCPUs (AMD EPYC).", "phonopy, phonon density of states from given force constants (5 atoms): 2 s on 4 vCPUs (AMD EPYC).", "phonopy, phonon dispersion from given force constants (5 atoms): 2 s on 4 vCPUs (AMD EPYC).", "Together these used 80 vCPU-minutes."]}}